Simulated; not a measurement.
{"formula": "Sr3CoPtO6", "space_group": "C2/c", "property": "vacancy", "of": {"defect": "Sr vacancy", "charge": 0}, "method": {"name": "r²SCAN+U (U = 2.3 eV on Co) supercell, relaxed in a fixed cell", "program": "dft", "known_error": ""}, "notes": ["Only the neutral defect was calculated, though in a crystal with a gap a charged one may cost less.", "An element's sites are numbered in the order in which the structure lists them.", "The values leave out spin–orbit coupling.", "The remaining notes are on the crystal's structure and ground state.", "In our tests on oxides, the gap in r²SCAN with a U missed measured ones by 0.5 eV on average, and was about as often too wide as too narrow.", "r²SCAN+U can choose the wrong magnetic order, or give one to a crystal that really has none.", "With a U, an order of the d orbitals can distort a crystal far more than it really does."], "caution": "Some of these results are doubtful; see the notes after them.", "structure": {"cell": {"a": 9.334, "b": 9.603, "c": 6.679, "beta": 92.2}, "sites": [["Sr", "4e", 0, 0.1129, 0.25], ["Sr", "8f", 0.1836, 0.4312, 0.3859], ["Co", "4e", 0, 0.746, 0.25], ["Pt", "4c", 0.25, 0.25, 0], ["O", "8f", 0.0589, 0.3453, 0.0355], ["O", "8f", 0.1269, 0.0873, 0.9058], ["O", "8f", 0.2234, 0.3158, 0.7131]], "relaxed_in": "r²SCAN+U (U = 2.3 eV on Co)", "starting_structure": "a calculated one from the Materials Cloud three-dimensional crystals database, as copied in the data set Massive Atomic Diversity"}, "values": {"formation_energy_with_its_atom_put_in_its_element_eV": null, "element_as": null, "change_of_net_moment_muB": null}, "ground_state": {"method": "r²SCAN+U", "program": "dft", "energy_above_hull_meV_per_atom": 0, "magnetic_order": "ferromagnetic", "kind_of_order_is_decided_in_this_method": false}, "notes_on_the_results": {"notes": ["Those differ slightly, which adds to the error of any difference between the runs, and can by itself fail a check.", "Its energy isn't settled. It changes how the orbitals are filled over 5.0 Å away, so the supercell has left the crystal's state. In a supercell of 88 atoms that repeats every 11.3 Å, the calculation gave 7.44 eV for the vacancy on Sr2, against fcc Sr (space group Fm-3m, ferromagnetic in r²SCAN, unlike the real metal; the moments lower that metal by about 8 meV per Sr atom). That is after 0.06 eV was taken off, by an estimate, for electrons or holes that crowd the bands. The cell's net moment changed by −2.00 μB. A lone vacancy's energy in this crystal may be very different, so nothing here counts as a value. A learned potential (PET-OMat) gave DFT its first guess. Two further starting structures for DFT, on one of the sites, had a new bond between two of the vacancy's anions. Those gave no clearly lower form.", "The remaining notes are on the crystal's structure and ground state.", "The crystal's relaxation began in space group R-3c with 22 atoms in the primitive cell, and didn't keep that symmetry.", "The magnetic order is undecided, since the lowest states are too close to rank with confidence.", "The gap depends on the order: in r²SCAN+U and on the same k-points, another state, with opposed spins and no net moment, has a gap that is 0.17 eV wider."]}, "run_times": {"this_property": ["The learned potential PET-OMat, relaxations of a supercell with a vacancy (87 atoms, 2 defect positions): 1.9 min on 16 vCPUs (AMD EPYC).", "r²SCAN+U relaxation in a fixed cell, with its SCF unconverged (87 atoms, 4 k-points, spin-polarised): 10 min on 16 vCPUs (Intel Xeon).", "r²SCAN+U relaxation in a fixed cell (87 atoms, 4 k-points, spin-polarised, 6 steps): 65 min on 32 vCPUs (Intel Xeon).", "r²SCAN+U relaxation in a fixed cell, 12 runs (4 k-points, spin-polarised): from 3.2 min (87 atoms, 8 steps) to 15 min (87 atoms, 19 steps) on 16 vCPUs (Intel Xeon), summing to 1.7 h.", "r²SCAN+U single point (22 atoms, 16 k-points, spin-polarised): 31 s on 4 vCPUs (Intel Xeon).", "r²SCAN+U single point, 4 runs (spin-polarised): from 22 s (22 atoms, 64 k-points) to 10 min (88 atoms, 16 k-points) on 16 vCPUs (Intel Xeon), summing to 18 min.", "Together these used 70 vCPU-hours.", "Its runs, timed or not, include those on the perfect crystal, but not any shared ones behind its element's energy."]}}